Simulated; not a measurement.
{"formula": "Mn5SiB2", "space_group": "I4/mcm", "property": "Raman spectrum", "method": {"name": "harmonic modes at Γ, from force constants by displacements in r²SCAN", "program": "The DFT code, with our own scripts for the modes and their symmetries", "known_error": "In our tests on 8 metals, half of 23 measured Raman lines were met within 2.1%, but three were 13 to 15% off."}, "notes": ["The lines' areas aren't calculated.", "Scattering by magnons is left out.", "The k-points can move a metal's low modes far: in our tests a denser mesh raised one by half in one metal, and made a large imaginary one real in another.", "The remaining notes are on the crystal's structure and ground state.", "r²SCAN can give a metal moments that are too large, or that the real one lacks, and can choose the wrong order."], "caution": "Some of these results are doubtful; see the notes after them.", "values": {"lines_allowed_by_symmetry": 13, "strongest_line_cm-1": null, "strongest_line_percent_of_area": null, "strongest_line_efficiency_1e-9_per_cm_per_sr": null, "total_efficiency_1e-9_per_cm_per_sr": null, "lines": [{"frequency_cm-1": 189, "symmetry": "Eg", "kinetic_energy_and_motion": "Mn 98%"}, {"frequency_cm-1": 206, "symmetry": "A1g", "kinetic_energy_and_motion": "Mn 98%"}, {"frequency_cm-1": 232, "symmetry": "Eg", "kinetic_energy_and_motion": "Mn 83%, Si 17%"}, {"frequency_cm-1": 233, "symmetry": "B2g", "kinetic_energy_and_motion": "Mn 100%"}, {"frequency_cm-1": 270, "symmetry": "Eg", "kinetic_energy_and_motion": "Mn 98%"}, {"frequency_cm-1": 274, "symmetry": "B2g", "kinetic_energy_and_motion": "Mn 98%"}, {"frequency_cm-1": 280, "symmetry": "B1g", "kinetic_energy_and_motion": "Mn 99%"}, {"frequency_cm-1": 305, "symmetry": "A1g", "kinetic_energy_and_motion": "Mn 98%"}, {"frequency_cm-1": 421, "symmetry": "Eg", "kinetic_energy_and_motion": "Si 81%, Mn 19%"}, {"frequency_cm-1": 548, "symmetry": "Eg", "kinetic_energy_and_motion": "B 97%; turns B₂ groups"}, {"frequency_cm-1": 576, "symmetry": "B1g", "kinetic_energy_and_motion": "B 99%; turns B₂ groups"}, {"frequency_cm-1": 621, "symmetry": "A1g", "kinetic_energy_and_motion": "B 96%; stretches B–B"}, {"frequency_cm-1": 631, "symmetry": "B2g", "kinetic_energy_and_motion": "B 97%; stretches B–B"}], "optical_modes_by_where_symmetry_allows_them": {"Raman": "3A1g + 2B1g + 3B2g + 5Eg", "infrared": "4A2u + 7Eu", "neither Raman nor infrared": "2A1u + 3A2g + 3B1u + B2u"}}, "structure": {"cell": {"a": 5.585, "c": 10.398}, "sites": [["Mn", "4c", 0, 0, 0], ["Mn", "16l", 0.1698, 0.6698, 0.1363], ["Si", "4a", 0, 0, 0.25], ["B", "8h", 0.3816, 0.8816, 0]], "relaxed_in": "r²SCAN", "starting_structure": "a calculated one from the Materials Project"}, "ground_state": {"method": "r²SCAN", "program": "dft", "energy_above_hull_meV_per_atom": 28, "magnetic_order": "ferromagnetic"}, "notes_on_the_results": {"notes": ["In r²SCAN the crystal has no gap, so any laser would be in resonance.", "A separate calculation of its harmonic spectrum, by frozen waves, found no imaginary mode at its own wavevectors."]}, "run_times": {"this_property": ["r²SCAN finite-difference Γ-point phonons with their ground state (16 atoms, 600 k-points, spin-polarised): 21 min on 16 vCPUs (AMD EPYC)."]}}